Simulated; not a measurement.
{"formula": "InGaP2", "space_group": "R3m", "property": "point defect", "of": {"defect": "Ga vacancy"}, "method": {"name": "r²SCAN supercell at one k-point, searched from several starting structures in PBEsol, corrected for its size, and set against HSE06's band edges", "program": "VASP 6.6.1, with our DFT code for the band edges and the permittivity, and pydefect 0.10.1 for the correction", "known_error": "This sort of defect wasn't checked systematically, but donors' levels deeper than 0.1 eV were 0.4 eV from measured ones on average, and anion vacancies' 0.6 eV; formation energies were 0.5 eV off for Schottky and Frenkel pairs, nearly all in halides, and a like calculation of neutral oxygen vacancies was 0.8 eV off."}, "notes": ["Charges from +1 to −3 were calculated, in a supercell of 48 atoms whose images lie 10.6 Å apart. There, at one mean-value k-point, away from Γ, VASP relaxed 19 defect structures with PBEsol, and then, with r²SCAN, the best at each charge that the defect held. A relaxation stops, often at its first step in the second functional, once it is predicted to gain under 4 meV more in the first or 8 meV in the second, and that gain is counted. One that runs out of steps may have up to 50 meV left. The size correction (after Kumagai and Oba) uses a static permittivity of 12.2 to 12.4 by axis.", "At a charge of −1 or above, the vacancy's holes can bond the anions around it in many ways. So further starting structures brought those anions together, or moved one towards the empty site. The most promising new structures, if any, were also relaxed in r²SCAN, and count where it finds them clearly lower. A still lower one isn't ruled out."], "caution": "Some of these results are doubtful; see the notes after them.", "values": {"host_band_gap_eV": 1.49, "stable_charges": null, "transition_levels": [{"charges": "+1/0", "above_valence_band_eV": null, "below_conduction_band_eV": null}, {"charges": "0/-1", "above_valence_band_eV": null, "below_conduction_band_eV": null}, {"charges": "-1/-3", "above_valence_band_eV": null, "below_conduction_band_eV": null}], "formation_energy_with_fermi_level_at_valence_band_top_eV": {"+1": null, "0": null, "-1": null, "-2": 4.81, "-3": 5.61}, "formation_energy_with_fermi_level_in_mid_gap_eV": null, "growth_for_these_energies": {"favours_the_defect": "most", "chemical_potentials_from_elements_at_0_K_eV": {"Ga": -1.05}, "in_equilibrium_with": ["the phases into which the crystal would decompose, in its place", "elemental P", "solid GaP from the Materials Project"]}, "opposite_growth": {"chemical_potentials_from_elements_at_0_K_eV": {"Ga": -0.3}, "in_equilibrium_with": ["the phases into which the crystal would decompose, in its place", "elemental In", "solid GaP from the Materials Project", "solid InP from the Materials Project"], "adds_to_formation_energy_eV": 0.75}, "unpaired_electrons": {"+1": null, "0": null, "-1": 0, "-3": 0}}, "structure": {"cell": {"a": 4.014, "c": 19.761}, "sites": [["In", "3a", 0, 0, 0], ["Ga", "3a", 0, 0, 0.4997], ["P", "3a", 0, 0, 0.1293], ["P", "3a", 0, 0, 0.6187]], "relaxed_in": "r²SCAN", "starting_structure": "a calculated one from the Materials Project"}, "ground_state": {"method": "r²SCAN", "program": "our DFT code", "energy_above_hull_meV_per_atom": 42, "magnetic_order": "none"}, "notes_on_the_results": {"notes": ["Aligned by the mean electrostatic potential, HSE06's valence-band top lies 0.25 eV below r²SCAN's, and its conduction-band bottom 0.17 eV above r²SCAN's, whose gap is 1.07 eV with the supercell's settings. Unless it is said below, a deep level stays put while those edges move, so its depth changes by that edge's shift.", "At a charge of −3, its 4 nearest P (at first 2.35 to 2.43 Å away) move by up to 0.3 Å inwards. At a charge of 0, with one unpaired electron and 47% of the atoms' spin on two In, one P atom nearby moves 2.3 Å, into the empty site, and then has 3 P at 2.30 to 2.34 Å. At a charge of +1, one P atom nearby moves 2.3 Å, into the empty site, and then has 3 P at 2.30 to 2.33 Å.", "These energies put the crystal 42 meV per atom above its competing phases of other formulas, so it is taken as level with them, which narrows the chemical potentials' range or fixes them.", "The closed shell at a charge of −1 came out unstable beside a stable open one, from whose structure it wasn't started. So a lower form or spin of it may have been missed, and its energy and levels aren't settled. That charge may be the lowest in mid-gap, so the energy there isn't settled. With the Fermi level at the valence-band top, In on Ga's site and a distant vacancy of In together cost 0.7 eV less, so there this vacancy may turn into such a pair.", "These numbers aren't settled, and are only for information. With the Fermi level at the valence-band top, the formation energy came out at 3.91 eV at a charge of −1. Counted from the valence-band top, the runs put the level (0/−3) at 0.95 eV.", "The size correction reaches 1.8 eV, so the energy at a charge of −3 is less sure. Its structure at a charge of −1 isn't described here, and may differ by bonds that are broken or made. No charge more positive than +1 was calculated, though one was stable low in the gap for most such vacancies that we took further, so a level may be missing. At a charge of 0 and +1 it has in effect become P on Ga's site beside a vacancy of P. No barrier to that change was calculated, so a plain vacancy may persist, with other levels. Only the nearest neighbours are listed, so longer bonds may be left out.", "Separate calculations, on this crystal or similar ones, suggest that, at a charge of +1, 0 or −2, the vacancy may have a lower structure than this search found. So the values that this is estimated to change most aren't given, and others may be off by some tenths of an eV. The other values and notes are for the structures that were found, which may persist behind a barrier that wasn't calculated.", "The remaining notes are on the crystal's structure and ground state.", "Another structure of this formula, one from Alexandria in space group I-42d, lies 30 meV per atom below the crystal.", "At its size, the gap in r²SCAN is typically 20 to 40% too narrow, by our tests, and can be under half the real one."]}, "run_times": {"this_property": ["Our DFT code, r²SCAN single point (4 atoms, 108 k-points): 6 s on 4 vCPUs (AMD EPYC).", "Our DFT code, HSE06 single point with band energies (4 atoms, 196 k-points, bands at 1 k-point): 26 s on 16 vCPUs (AMD EPYC).", "Our DFT code, r²SCAN single point with band energies (4 atoms, 196 k-points, bands at 4 k-points): 5 s on 4 vCPUs (AMD EPYC).", "Our DFT code, r²SCAN DFPT Γ-point phonons, permittivity and Born charges with their ground state (4 atoms, 256 k-points, 864-point k-mesh for the density and further k-points of its own for the field's response): 25 s on 16 vCPUs (AMD EPYC).", "pydefect, finite-size charge corrections, 24 runs: 2 to 4 s each on 4 vCPUs, summing to 66 s.", "Its runs, timed or not, include those on the perfect crystal, and any on an element, but not those behind its hull of competing phases."]}}